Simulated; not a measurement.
{"formula": "LiBiSnTe3", "space_group": "P3m1", "property": "effective masses", "method": {"name": "r²SCAN+rVV10 without spin–orbit coupling or phonons, as the bare bands' conductivity masses, averaged over each edge's carriers at 300 K", "program": "The DFT code and BoltzTraP2 26.3.1", "known_error": "In our tests on two lead chalcogenides, of whose gaps spin–orbit coupling takes much, masses without it were about four times the measured ones or more."}, "notes": ["A carrier's mass is the harmonic mean over directions.", "The distance to the next band is the least at one k-point, among the states within 0.1 eV of the edge.", "Coordinates of k are in the reciprocal axes of the conventional cell.", "The remaining notes are on the crystal's structure and ground state.", "The ground state's two gaps alone don't show whether spin–orbit coupling has inverted the bands.", "Without spin–orbit coupling, the gap in r²SCAN+rVV10 of a compound of Pb, Bi or Po can be far wider than the real one, as it is in PbTe and Bi₂Te₃.", "With spin–orbit coupling a gap in r²SCAN+rVV10 is usually too narrow, unless the bands are inverted, so it needn't be nearer the real one than the gap without."], "caution": "Some of these results are doubtful; see the notes after them.", "structure": {"cell": {"a": 4.4, "c": 10.856}, "sites": [["Li", "1a", 0, 0, 0], ["Bi", "1b", "1/3", "2/3", 0.3239], ["Sn", "1c", "2/3", "1/3", 0.6876], ["Te", "1a", 0, 0, 0.493], ["Te", "1b", "1/3", "2/3", 0.8431], ["Te", "1c", "2/3", "1/3", 0.1522]], "relaxed_in": "r²SCAN+rVV10", "starting_structure": "a calculated one, made by putting other elements into a structure from the Materials Project or the Crystallography Open Database and relaxing it with the learned potential PET-OMat"}, "values": {"electron_mass_mₑ": 0.24, "electron_masses_by_direction_mₑ": {"in the ab plane": 0.18, "along c": 0.7}, "electron_density_of_states_mass_mₑ": 0.25, "effective_density_of_conduction_states_at_300_K_per_cm3": 3.1e+18, "conduction_bottom_at": "Γ", "distance_to_the_next_conduction_band_eV": 0.18, "hole_mass_mₑ": 0.34, "hole_masses_by_direction_mₑ": {"in the ab plane": 0.32, "along c": 0.41}, "hole_density_of_states_mass_mₑ": 0.38, "effective_density_of_valence_states_at_300_K_per_cm3": 6e+18, "valence_top_at": "Γ", "distance_to_the_next_valence_band_eV": 1.15}, "ground_state": {"method": "r²SCAN+rVV10", "program": "dft", "energy_above_hull_meV_per_atom": 15, "magnetic_order": "none"}, "notes_on_the_results": {"notes": ["Spin–orbit coupling, which is left out, takes much of HSE06's gap, so the real masses may be far from these, and even several times lighter.", "Spin–orbit coupling may invert these bands, which would make these masses false.", "With spin–orbit coupling the conduction bottom is at a point near k = (0.05, 0, 0.4), so the electrons' masses may differ from these.", "With spin–orbit coupling the valence top is at a point near k = (0.13, 0, 0.41), so the holes' masses may differ from these."]}, "run_times": {"this_property": ["r²SCAN+rVV10 single point with band energies, 2 runs (6 atoms, 144 k-points): 25 s (bands at 50 k-points) and 25 s (bands at 59 k-points) on 4 vCPUs (Intel Xeon).", "r²SCAN+rVV10 single point with band energies, 4 runs (6 atoms, 144 k-points): from 16 s (bands at 256 k-points) to 23 s (bands at 320 k-points) on 16 vCPUs (Intel Xeon), summing to 79 s.", "BoltzTraP2, band interpolation and Boltzmann transport (6 atoms, 4 bands, 588 irreducible k-points): 23 s on 4 vCPUs (AMD EPYC).", "Together these used 26 vCPU-minutes."]}}